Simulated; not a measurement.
{"formula": "SrMn2As2", "space_group": "I4/mmm", "property": "electric field gradients and quadrupole couplings", "method": {"name": "r²SCAN", "program": "dft", "known_error": "In our tests on 74 crystals, none a known magnet or with a U, 83 quadrupole couplings lay typically 10% from the measured ones, but small ones can be far off, and in four salts with nearly degenerate d orbitals Fe's Mössbauer splittings were mostly 1.6 to 3 times too large."}, "notes": ["The gradients are for atoms at rest. Vzz is the tensor's principal value of largest size. A coupling is the size of eQVzz/h, for the isotope's tabulated quadrupole moment Q (Stone, IAEA, INDC(NDS)-0833, 2021).", "The gradients are those of the magnetic state, whose order, uneven filling of the orbitals or slight distortion can give a site a gradient or an asymmetry that the structure's symmetry forbids. Where it makes a site's atoms differ, the largest is given. An NQR line leaves out the hyperfine field of that order, which would split it.", "The remaining notes are on the crystal's structure and ground state.", "r²SCAN can choose the wrong magnetic order, or give one to a crystal that really has none."], "caution": "The crystal's structure or ground state is in some doubt; see the notes after the results.", "values": {"sites": {"Sr": {"Vzz_1e21_V_per_m2": -0.63, "asymmetry": 0.0, "isotope": "87Sr", "quadrupole_coupling_size_MHz": 4.66, "highest_NQR_line_MHz": 0.777}, "Mn": {"Vzz_1e21_V_per_m2": 2.38, "asymmetry": 0.0, "isotope": "55Mn", "quadrupole_coupling_size_MHz": 19.0, "highest_NQR_line_MHz": 5.69}, "As": {"Vzz_1e21_V_per_m2": -0.77, "asymmetry": 0.0, "Vzz_axis": "along c", "isotope": "75As", "quadrupole_coupling_size_MHz": 5.75, "highest_NQR_line_MHz": 2.88}}}, "structure": {"cell": {"a": 4.085, "c": 13.083}, "sites": [["Sr", "2a", 0, 0, 0], ["Mn", "4d", 0, 0.5, 0.25], ["As", "4e", 0, 0, 0.3651]], "relaxed_in": "r²SCAN", "starting_structure": "a calculated one from the Open Quantum Materials Database"}, "ground_state": {"method": "r²SCAN", "program": "dft", "energy_above_hull_meV_per_atom": 0, "magnetic_order": "antiferromagnetic"}, "notes_on_the_results": {"notes": ["By Löwdin's projections, As's p orbital along the axis of Vzz holds 1.42 electrons, and the two across it 1.42 each on average. These counts move charge from anions to cations, so they compare only between sites with like neighbours, and to about 0.03 electron. In our tests an imbalance of under 0.2 electron followed the gradient poorly.", "The remaining notes are on the crystal's structure and ground state.", "Without a U, the gap in r²SCAN of a compound with moments on an open d shell can be several times too narrow."]}, "run_times": {"this_property": ["r²SCAN single point with electric field gradients (5 atoms, 400 k-points, spin-polarised): 23 s on 4 vCPUs (AMD EPYC).", "r²SCAN single point (5 atoms, 400 k-points, spin-polarised): 21 s on 4 vCPUs (AMD EPYC).", "Together these used 2.9 vCPU-minutes."]}}